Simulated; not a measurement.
{"formula": "Rb2IrNb3O12", "space_group": "R-3m", "property": "Mössbauer parameters", "of": {"nucleus": "193Ir"}, "method": {"name": "r²SCAN", "program": "dft", "known_error": "These runs use the DFT code's usual PAW data, as the ground state did."}, "notes": ["The hyperfine field rests on the calculated magnetic order, leaves out its orbital and dipolar parts, which can be as large, and isn't given as a value. It has hardly been tested at this nucleus, and may be several times off.", "Spin–orbit coupling is left out, which can move the gradients at and beside Ir. In our tests it moved some heavy elements' by next to nothing, and Bi's in Bi₂Se₃ by over half.", "The gradients are those of the magnetic state, whose order, uneven filling of the orbitals or slight distortion can give a site a gradient or an asymmetry that the structure's symmetry forbids.", "The gradient at Ir depends on how its open d shell is filled, which spin–orbit coupling, left out here, can change. In our tests on four salts of Fe with nearly degenerate d orbitals, the splittings were mostly 1.6 to 3 times too large.", "The remaining notes are on the crystal's structure and ground state.", "Without a U, r²SCAN can turn an insulating oxide or halide with moments into a metal.", "The magnetic orders were compared without spin–orbit coupling, which is strong on Ir, and can change which is lowest.", "r²SCAN can give a metal moments that are too large, or that the real one lacks, and can choose the wrong order."], "caution": "The crystal's structure or ground state is in some doubt; see the notes after the results.", "values": {"sites": {"Ir": {"isomer_shift_mm_per_s": 1.4, "quadrupole_splitting_mm_per_s": -2.41, "Vzz_1e21_V_per_m2": -15.7, "asymmetry": 0, "Vzz_axis": "along c", "contact_hyperfine_field_T": null}}}, "structure": {"cell": {"a": 7.379, "c": 17.891}, "sites": [["Rb", "6c", 0, 0, 0.3826], ["Ir", "3a", 0, 0, 0], ["Nb", "9d", 0.5, 0, 0.5], ["O", "18h", 0.1209, 0.8791, 0.94], ["O", "18h", 0.1254, 0.8746, 0.1884]], "relaxed_in": "r²SCAN", "starting_structure": "a calculated one from the Alexandria database"}, "ground_state": {"method": "r²SCAN", "program": "dft", "energy_above_hull_meV_per_atom": 40, "magnetic_order": "ferromagnetic"}, "notes_on_the_results": {"notes": ["The parameters are for atoms at rest. Velocities are for the γ ray of 73 keV. The splitting has the sign of eQVzz, for the ground level's tabulated quadrupole moment Q of +751 mb (Stone, IAEA, INDC(NDS)-0833, 2021).", "At Ir the calculation gives a contact hyperfine field of −60.7 T, counted as positive along the crystal's net spin moment.", "By Löwdin's projections in the DFT code, Ir's d orbitals hold 6.43 electrons, and dxy + dx²−y² − (dxz + dyz)/2 − dz² is −0.13, with z along the axis of Vzz. These counts move charge from anions to cations, so they compare only between sites with like neighbours, and to about 0.03 electron. A positive imbalance makes Vzz more positive, but uneven p orbitals, which aren't counted, often outweigh it.", "The isomer shift is against Ir metal, from the density at the nucleus by a straight line that is fitted to the measured shifts of 7 sites. So few sites make the known error itself unsure, and five of them are complex ions, which we calculated in salts of our own choice.", "The remaining notes are on the crystal's structure and ground state.", "The Ir ions lie on a symmetry axis and, by a rough count from the net moment, may have their d level partly filled. Uniform strains that split it led to no clearly lower state, but no run started from a Jahn–Teller distortion that alternates from ion to ion. So r²SCAN could have missed a gap that needs such a distortion, or an order of the orbitals or charges.", "The ground state's Fermi level lies about 0.2 eV below a gap of about 0.4 eV, with 1 hole between them for every 18 atoms."]}, "run_times": {"this_property": ["r²SCAN single point with electric field gradients (18 atoms, 9×9×9 k-mesh, spin-polarised): 42 s on 16 vCPUs (Intel Xeon).", "r²SCAN single point with electric field gradients on a coarser k-mesh as a check (18 atoms, 7×7×7 k-mesh, spin-polarised): 86 s on 4 vCPUs (Intel Xeon).", "r²SCAN single point (18 atoms, 8×8×8 k-mesh, spin-polarised): 26 s on 16 vCPUs (AMD EPYC).", "Together these used 24 vCPU-minutes."]}}